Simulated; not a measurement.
{"formula": "K5Cd3F12", "space_group": "P-62m", "property": "electric field gradients and quadrupole couplings", "method": {"name": "r²SCAN", "program": "dft", "known_error": "In our tests on 74 crystals, none a known magnet or with a U, 83 quadrupole couplings lay typically 10% from the measured ones, but small ones can be far off, and in four salts with nearly degenerate d orbitals Fe's Mössbauer splittings were mostly 1.6 to 3 times too large."}, "notes": ["The gradients are for atoms at rest. Vzz is the tensor's principal value of largest size. A coupling is the size of eQVzz/h, for the isotope's tabulated quadrupole moment Q (Stone, IAEA, INDC(NDS)-0833, 2021). A site's number counts its element's sites in the structure's order.", "The gradients are those of the magnetic state, whose order, uneven filling of the orbitals or slight distortion can give a site a gradient or an asymmetry that the structure's symmetry forbids. Where it makes a site's atoms differ, the largest is given. An NQR line leaves out the hyperfine field of that order, which would split it.", "The remaining notes are on the crystal's structure and ground state.", "r²SCAN can give a metal moments that are too large, or that the real one lacks, and can choose the wrong order."], "caution": "Some of these results are doubtful; see the notes after them.", "structure": {"cell": {"a": 10.523, "c": 3.552}, "sites": [["K", "2c", "1/3", "2/3", 0], ["K", "3f", 0.2812, 0, 0], ["Cd", "3g", 0.658, 0, 0.5], ["F", "3f", 0.5282, 0, 0], ["F", "3f", 0.7919, 0, 0], ["F", "6k", 0.2114, 0.4451, 0.5]], "relaxed_in": "r²SCAN", "starting_structure": "a guess, made by putting other elements into another crystal's structure, and relaxing or resizing it with learned potentials"}, "values": {"sites": {"K1": {"Vzz_1e21_V_per_m2": -0.26, "asymmetry": 0.0, "Vzz_axis": "along c", "isotope": "39K", "quadrupole_coupling_size_MHz": 0.378, "highest_NQR_line_MHz": 0.189}, "K2": {"Vzz_1e21_V_per_m2": 2.82, "asymmetry": 0.34, "Vzz_axis": "along c", "isotope": "39K", "quadrupole_coupling_size_MHz": 4.12, "highest_NQR_line_MHz": 2.1}, "Cd": {"Vzz_1e21_V_per_m2": 6.71, "asymmetry": 0.39}, "F1": {"Vzz_1e21_V_per_m2": 6.83, "asymmetry": 0.48}, "F2": {"Vzz_1e21_V_per_m2": 6.78, "asymmetry": 0.58}, "F3": {"Vzz_1e21_V_per_m2": 10.0, "asymmetry": 0.1}}}, "ground_state": {"method": "r²SCAN", "program": "dft", "energy_above_hull_meV_per_atom": 12, "magnetic_order": "ferromagnetic", "kind_of_order_is_decided_in_this_method": false}, "notes_on_the_results": {"notes": ["At Cd, F1, F2 and F3, a coarser mesh of k-points may change the gradient by up to a quarter, or by 0.04 × 10²¹ V/m² where it is small.", "The remaining notes are on the crystal's structure and ground state.", "The magnetic order is undecided, since a rougher run with opposed spins, which are slight within the atomic spheres, ended near or below parallel spins and wasn't followed up.", "The crystal's carriers and moments are those of holes in its anions' p bands. A functional without exact exchange spreads such holes too far, and so can a hybrid on the same symmetric structure. A real crystal would probably trap them, on single anions or in bonds between two, and not be a magnetic metal."]}, "run_times": {"this_property": ["r²SCAN single point with electric field gradients, 2 runs (20 atoms, spin-polarised): 67 s (350 k-points) and 95 s (648 k-points) on 16 vCPUs."]}}